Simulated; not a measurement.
{"material": "amorphous In₇₀Ge₂₅Sn₅ oxide", "family": "amorphous oxide semiconductors", "design": {"base": "In", "second": "Ge", "second_percent": 25, "third": "Sn", "third_percent": 5, "fourth": null, "fourth_percent": 0}, "nominal_atomic_percent": {"Ge": 9.43, "In": 26.42, "O": 62.26, "Sn": 1.89}, "method": "One cell of this glass, which learned potentials quenched from the melt and DFT then relaxed. One cell's values scatter about the glass's. Springs kept the hot anions from pairing. So fast a quench leaves more disorder than a real glass has, and the composition may really crystallise or unmix. VASP then calculated the cells in r²SCAN+rVV10 at one k-point, without spin. A cell counts as relaxed if no force is over 0.15 eV/Å. A learned potential proposes how the ions follow a strain or a field, and directions in which it slides are pinned. That can leave one cell's modulus a fifth too high. The moduli are Voigt's averages, an upper bound. Neighbours are counted within 1.32 times the cation's usual distance to its three nearest anions, and their means are over the cations. The mean bond length averages each kind of bond's median. The formation energy is from the elements' crystals and molecules, whose runs had their own cutoff and k-meshes, with no correction. The electrons' responses are plain r²SCAN's. ε∞ is from our DFT code, by perturbation theory on a 3×3×3 mesh, with the cells as VASP had relaxed them. The ions' part of κ is VASP's, with Born charges from a finite field at one k-point. The spectrum is VASP's, of independent electrons on a 3×3×3 mesh, with the empty bands raised by HSE06's shift. Tauc's line is fitted where α is 30,000 to 200,000 per cm, and no gap is given where it ends well below the cells' lowest transitions. The index is at 633 nm, from our DFT code's ε∞, with that spectrum's dispersion.", "check_against_measurements": {"summary": "Against measurements on dense films and bulk glasses of oxides and oxynitrides, this method's mean error, and its root-mean-square error in a change, were: density 1% low and 5% (45 cases); Young's modulus 18% low and 21% (29 cases); index 1% high and 3% (34 cases); dielectric constant κ 3% low and 37% (76 cases); Tauc gap 13% low and 23% (31 cases, and 1 with no value). Over amorphous materials of all sorts, they were 1% high and 2% for 50 bond lengths, and 1% high and 13% for 53 coordination numbers. No formation energy or thermal conductivity was compared. Those cases had ε∞ from VASP's finite field at one k-point, so the index and κ with our DFT code's ε∞ haven't been compared with measurements.", "properties": {"density": {"bar": "met", "least_change_taken_as_resolved": "12%"}, "Young's modulus": {"bar": "missed, with an error in a change of 21% (23% among films), against a bar of 11% and 64% for predicting no change", "least_change_taken_as_resolved": "26%"}, "refractive index": {"bar": "missed, with an error in a change of 4.1% among films, against a bar of 3.5% and 19% for predicting no change", "least_change_taken_as_resolved": "7%"}, "dielectric constant κ": {"bar": "missed, with an error in a change of 37% (45% among films), against a bar of 15% and 90% for predicting no change", "least_change_taken_as_resolved": "57%"}, "mean bond length": {"bar": "missed, with an error in a change of 2.7% among films, against a bar of 2% and 22% for predicting no change", "least_change_taken_as_resolved": "4%"}, "mean coordination number": {"bar": "missed, with an error in a change of 13% (15% among films), against a bar of 10% and 69% for predicting no change", "least_change_taken_as_resolved": "17%"}}}, "atoms_in_the_cell": {"Ge": 9, "In": 26, "O": 61, "Sn": 2}, "density_g_per_cm3": 6.338, "youngs_modulus_gpa": 105.876, "mean_coordination": 5.297, "mean_bond_length_angstrom": 2.072, "formation_energy_ev_per_atom": -1.782, "static_dielectric_constant": 13.651, "refractive_index": 2.098, "bulk_modulus_gpa": 109.514, "shear_modulus_gpa": 39.539, "electronic_dielectric_constant": 4.173, "hse06_gap_between_levels_at_gamma_ev": 2.386, "failures": [], "structure_from_the_learned_potential": {"cubic_cell_side_angstrom": 10.87, "positions_angstrom": {"Ge": [[0.197, 8.496, 10.567], [3.912, 2.585, 0.972], [8.198, 4.182, 7.677], [0.686, 1.469, 10.042], [10.128, 8.564, 7.273], [4.484, 9.473, 8.73], [4.776, 1.952, 3.563], [1.7, 3.807, 7.286], [7.346, 2.04, 5.451]], "In": [[8.156, 8.865, 9.95], [6.732, 4.896, 2.529], [9.883, 6.196, 1.997], [4.808, 7.175, 4.17], [1.576, 10.248, 7.622], [6.391, 9.552, 5.879], [5.709, 4.213, 9.765], [6.128, 0.624, 10.481], [10.356, 5.908, 8.643], [8.805, 0.7, 7.938], [4.086, 1.338, 6.956], [2.877, 10.263, 4.487], [8.991, 2.989, 0.045], [9.422, 3.505, 3.587], [1.897, 4.689, 0.013], [2.072, 7.285, 2.054], [8.555, 6.473, 5.074], [4.712, 4.317, 5.832], [2.11, 6.966, 6.02], [0.235, 1.426, 5.444], [10.562, 9.159, 4.006], [8.126, 0.591, 2.768], [5.866, 6.765, 7.522], [3.089, 10.158, 1.0], [2.027, 4.43, 3.666], [0.773, 1.627, 2.213]], "O": [[0.452, 7.21, 7.31], [9.482, 1.888, 1.869], [3.419, 3.318, 7.373], [2.909, 9.09, 2.741], [3.7, 3.059, 4.454], [8.853, 7.817, 8.287], [3.192, 6.238, 0.605], [10.69, 6.709, 10.575], [5.445, 5.237, 4.075], [5.839, 9.01, 3.97], [7.878, 6.795, 2.929], [0.45, 3.059, 10.844], [7.005, 7.812, 0.345], [8.338, 2.577, 7.036], [5.999, 5.229, 0.658], [1.008, 5.285, 1.897], [4.557, 9.071, 10.483], [6.485, 4.645, 7.757], [9.83, 1.35, 9.655], [0.647, 0.137, 3.765], [1.811, 8.623, 0.271], [0.331, 2.764, 7.035], [7.566, 3.7, 4.547], [2.749, 6.453, 3.916], [3.052, 8.868, 7.982], [0.581, 2.904, 3.868], [1.255, 0.496, 0.583], [6.85, 10.512, 1.375], [4.501, 10.477, 5.853], [5.194, 7.531, 2.115], [2.155, 0.73, 6.091], [4.992, 6.205, 9.264], [6.802, 7.335, 5.794], [1.519, 8.895, 5.447], [4.752, 0.348, 8.708], [1.803, 4.867, 5.86], [6.94, 2.559, 10.278], [1.833, 1.075, 8.838], [10.015, 5.451, 4.032], [4.19, 6.407, 6.253], [5.28, 2.874, 2.086], [9.501, 8.299, 5.609], [7.534, 10.641, 9.243], [8.924, 4.406, 9.282], [8.691, 4.415, 1.669], [3.636, 0.754, 3.041], [3.793, 3.551, 10.391], [2.456, 3.036, 1.816], [4.2, 0.954, 0.408], [0.158, 9.226, 8.912], [10.326, 10.439, 6.893], [9.03, 1.566, 4.605], [7.461, 0.368, 6.318], [6.403, 1.304, 3.96], [9.124, 5.386, 6.857], [0.109, 7.861, 2.512], [9.671, 9.219, 0.413], [5.92, 8.802, 7.947], [1.336, 4.802, 8.733], [8.555, 9.541, 3.284], [5.725, 2.494, 6.193]], "Sn": [[6.987, 8.591, 2.301], [5.038, 6.999, 0.224]]}}, "structure_relaxed_by_dft": {"cubic_cell_side_angstrom": 10.833, "positions_angstrom": {"Ge": [[0.122, 8.519, 10.559], [3.983, 2.552, 1.136], [8.118, 4.15, 7.562], [0.694, 1.439, 9.971], [10.029, 8.521, 7.261], [4.446, 9.4, 8.654], [4.843, 2.084, 3.853], [1.686, 3.831, 7.322], [7.404, 1.936, 5.279]], "In": [[8.073, 8.863, 9.942], [6.691, 4.806, 2.557], [9.839, 6.194, 1.933], [4.767, 7.172, 4.173], [1.533, 10.167, 7.527], [6.368, 9.506, 5.84], [5.703, 4.161, 9.733], [6.091, 0.606, 10.428], [10.274, 5.877, 8.65], [8.764, 0.69, 7.877], [4.001, 1.315, 6.983], [2.904, 10.243, 4.465], [8.984, 2.971, 0.007], [9.43, 3.471, 3.48], [1.966, 4.583, 0.07], [2.081, 7.284, 2.048], [8.529, 6.434, 4.989], [4.598, 4.402, 5.856], [2.155, 7.035, 6.155], [0.25, 1.452, 5.431], [10.54, 9.133, 4.01], [8.183, 0.52, 2.624], [5.969, 6.738, 7.501], [3.065, 10.072, 0.865], [1.91, 4.523, 3.726], [0.857, 1.59, 2.226]], "O": [[0.415, 7.183, 7.338], [9.528, 1.857, 1.813], [3.426, 3.32, 7.406], [2.891, 9.141, 2.68], [3.571, 3.335, 4.393], [8.73, 7.783, 8.258], [3.194, 6.204, 0.598], [10.461, 6.755, 10.57], [5.583, 5.306, 4.213], [5.769, 9.013, 3.937], [7.857, 6.745, 2.895], [0.459, 3.036, 10.756], [6.995, 7.716, 0.35], [8.196, 2.533, 6.952], [5.982, 5.165, 0.679], [1.01, 5.287, 1.876], [4.534, 9.001, 10.415], [6.366, 4.524, 7.599], [9.797, 1.337, 9.577], [0.693, 0.124, 3.752], [1.775, 8.541, 0.214], [0.312, 2.791, 7.047], [7.584, 3.634, 4.45], [2.714, 6.523, 3.963], [2.978, 8.756, 7.983], [0.594, 2.897, 3.863], [1.274, 0.471, 0.549], [6.9, 10.378, 1.26], [4.438, 10.341, 5.976], [5.141, 7.494, 2.11], [2.15, 0.771, 6.063], [5.066, 6.147, 9.219], [6.833, 7.363, 5.774], [1.528, 8.916, 5.491], [4.673, 0.336, 8.725], [1.801, 4.943, 5.943], [6.93, 2.524, 10.246], [1.85, 1.015, 8.771], [10.028, 5.416, 3.974], [4.205, 6.486, 6.298], [5.299, 2.962, 2.273], [9.492, 8.226, 5.576], [7.48, 10.62, 9.166], [8.808, 4.377, 9.192], [8.674, 4.386, 1.61], [3.7, 0.911, 3.27], [3.857, 3.445, 10.441], [2.438, 3.019, 1.792], [4.278, 0.909, 0.595], [0.082, 9.222, 8.883], [10.256, 10.399, 6.82], [9.095, 1.518, 4.561], [7.422, 0.348, 6.261], [6.531, 1.218, 3.8], [9.05, 5.377, 6.791], [0.11, 7.863, 2.48], [9.592, 9.321, 0.432], [5.919, 8.766, 7.939], [1.333, 4.815, 8.779], [8.519, 9.466, 3.296], [5.51, 2.359, 5.69]], "Sn": [[6.945, 8.534, 2.298], [5.045, 6.931, 0.224]]}}, "run_times": ["r²SCAN response to a field in our DFT code, 4 runs (98 to 101 atoms): 27 to 31 s each on one H100."]}